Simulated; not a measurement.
{"property": "hyperfine couplings of a paramagnetic defect, as ESR and ENDOR would see them", "host": "wurtzite AlN", "formula": "AlN", "defect": "As on a site of N", "symbol": "As_N", "charge": 3, "spin_S": "1/2", "method": "Every coupling is calculated by DFT, and not measured, in the plane-wave PAW program VASP 6.6.1 (a patched build), with the tensors as in Szász, Hornos, Marsman and Gali (Phys. Rev. B 88, 075202). Each is under its method's name: the screened hybrid HSE06; DD-PBE0, an unscreened hybrid with a share of 1/ε∞ = 0.236 of exact exchange (with ε∞ from r²SCAN in our DFT code); the meta-GGA r²SCAN; or the GGA PBEsol. With less exact exchange a trapped carrier tends to spread further. The cell has 160 sites, on r²SCAN's lattice from our DFT code, with the Γ point alone, a cutoff of 400 eV and the PAW files Al_GW, As_GW and N. The starting structure and the spin came from an earlier search over sites, shapes and spins, in r²SCAN and HSE06 in our DFT code. HSE06 relaxed it at that spin, aiming at forces under 0.05 eV/Å. Each method was then made self-consistent at that one structure and spin, from HSE06's orbitals. To show the one k-point's error, which is probably smaller in the hybrids, PBEsol was also run on a 2×2×2 Monkhorst–Pack mesh. The contact term includes VASP's perturbative term for the core's polarisation at N, which VASP finds with a GGA's potential in every method. It leaves out the frozen core's polarisation at Al and As. The calculation is scalar-relativistic, with no spin–orbit coupling, and so has no g shift and no orbital term. It has no vibrations either. Nuclear spins, moments and abundances are from EasySpin's table, after Stone (IAEA INDC(NDS)-0658 and 0650).", "lab_check": "For nuclei other than transition-metal guests' own, the method passed its check against 73 measured couplings of 45 centres: HSE06's median error in a coupling's size was 7%, with 65 within 30%. DD-PBE0's was 7%, r²SCAN's 10% and PBEsol's 19%. HSE06's median error in 16 measured quadrupole couplings' sizes was 8%, and 58 of 71 centres had the point group of their source's model. Signs weren't checked, and many of the measured values were read from abstracts or from others' tables. Another 8 measured centres have no finished calculation.", "known_error": "In tests in HSE06 on a few centres, the largest coupling of the atom with the most spin changed by up to 7% in a cell twice as large (5 centres, in SiC, AlN, Si₃N₄ and HfO₂), by up to 3% with a higher cutoff and finer grids (9 centres), and by under 1% when relaxed further (10). In the first two of those tests, weaker couplings changed by up to 11% and 6%. All of those were at the Γ point. For five more centres in smaller cells of InGaZnO₄, In₂O₃ and ZnO, three of them at a mean-value point, the higher cutoff and finer grids changed none by over 4%. In narrower gaps the spin reaches further, and the errors are larger: for Se⁺ in Si, in PBEsol, 512 sites on a mesh changed the nearest Si's coupling by about 20%, and a weaker one by over a factor of two. Each PAW file was tested on a few small radicals or free ions, against all-electron X2C in PySCF in the same functional, with the coupling's operator by our own code. Each isotope below has VASP's error in a for the worst test with s-like spin, and for the worst with pure p or d spin, whose a comes from polarisation alone, where there was such a test. Those errors are percentages of the all-electron HSE06 value, and a positive one lies on the side away from zero. With p or d spin, much of r²SCAN's and PBEsol's difference from HSE06 in a is this error in the core's treatment, so b and the atoms' spins compare the functionals more fairly. The field gradients weren't tested in that way. Quadrupole couplings of B, Zn, Ga, Ge and In may be somewhat off. Searching 61 defects again, with three times the random moves, found a lower state at 7 of their 183 stable charges (4%).", "definitions": "Couplings are for H = S·A·I, with the state's whole spin S, and include the sign of the isotope's magnetic moment. The isotropic part a is the contact term. The axial part b is half of the dipolar principal value of largest size, so an axial tensor has a + 2b along its axis and a − b across it. At g = 2, 28.0 MHz splits a line by 1 mT. Vzz is the electric field gradient's principal value of largest size, and η is |Vxx − Vyy|/|Vzz|. In the methods other than HSE06, b and Vzz are from the principal values whose axes lie nearest to HSE06's. An atom's spin is the net spin, in electrons, of all the space that is nearer to it than to any other atom, so a vacancy's is shared among its neighbours. The parts by angular momentum are those within its PAW sphere, which misses much of a diffuse orbital and can take in some of a neighbour's. Places are in Å from the defect's middle. They and the axes are in the Cartesian frame of the primitive cell below. A small v is a vacancy.", "notes": ["Another state, with S = 3/2, was relaxed too, and in HSE06 lies 0.25 eV above this one.", "The quadrupole coupling of Al may be somewhat too small, through its PAW file."], "structure_in_HSE06": {"in_words": "One As lies 0.56 Å from a 4-fold site of N, with 1 N at 1.97 Å and 4 Al at 2.28 to 2.53 Å. Of the host's other atoms, these have drawn together: Al–N from 3.08 to 2.20 Å, Al–Al from 3.07 to 2.55 Å, Al–Al from 3.07 to 2.55 Å and N–Al from 3.08 to 2.01 Å. Of the host's other atoms, these have drawn apart: Al–N from 1.90 to 3.09 Å.", "atoms_as_element_x_y_z_spin": ["As 0.00 0.00 0.00 0.51", "N -1.02 0.60 -1.57 0.02", "Al -1.64 0.99 1.25 0.00", "Al 0.41 -0.23 -2.43 0.00", "Al 0.31 -2.25 1.06 0.05", "Al 2.10 0.89 1.09 0.07", "Al -1.26 0.75 -4.65 0.00"]}, "spin_on_all_atoms_by_element": {"HSE06": {"Al": 0.15, "As": 0.51, "N": 0.34}, "DD-PBE0": {"Al": 0.15, "As": 0.51, "N": 0.34}, "r²SCAN": {"Al": 0.14, "As": 0.48, "N": 0.38}, "PBEsol": {"Al": 0.16, "As": 0.44, "N": 0.4}, "PBEsol on the mesh": {"Al": 0.17, "As": 0.44, "N": 0.39}}, "isotopes": {"⁷⁵As": {"I": "3/2", "γ/2π_MHz/T": 7.315, "Q_barn": 0.314, "natural_abundance_percent": 100.0, "tests_on_radicals": {"with s-like spin": {"all_electron_a_in_HSE06_MHz": 1127, "VASP's_error_percent": {"HSE06": 2, "r²SCAN": -3, "PBEsol": 3}}, "with pure p spin": {"all_electron_a_in_HSE06_MHz": -25.0, "VASP's_error_percent": {"HSE06": 43, "r²SCAN": 218, "PBEsol": -30}}, "VASP's_error_in_b_in_HSE06_percent": 1}}, "¹⁴N": {"I": "1", "γ/2π_MHz/T": 3.078, "Q_barn": 0.02044, "natural_abundance_percent": 99.632, "tests_on_radicals": {"with s-like spin": {"all_electron_a_in_HSE06_MHz": 127, "VASP's_error_percent": {"HSE06": 2, "r²SCAN": 13, "PBEsol": 5}}, "with pure p spin": {"all_electron_a_in_HSE06_MHz": 26.2, "VASP's_error_percent": {"HSE06": 6, "r²SCAN": 67, "PBEsol": 22}}, "VASP's_error_in_b_in_HSE06_percent": 3}}, "²⁷Al": {"I": "5/2", "γ/2π_MHz/T": 11.103, "Q_barn": 0.1466, "natural_abundance_percent": 100.0, "tests_on_radicals": {"with s-like spin": {"all_electron_a_in_HSE06_MHz": 640, "VASP's_error_percent": {"HSE06": -1, "r²SCAN": -5, "PBEsol": 0}}, "with pure p spin": {"all_electron_a_in_HSE06_MHz": -118, "VASP's_error_percent": {"HSE06": 4, "r²SCAN": 11, "PBEsol": -4}}, "VASP's_error_in_b_in_HSE06_percent": 0}}}, "about_the_shells": "No symmetry was imposed on the runs. The approximate point group has those of the crystal's operations that keep the nearby atoms within 0.07 Å (0.2 Å in a flexible network, if its bonds match), and the main spins and their couplings within 15%, in HSE06 or on a mesh if one was run. Spins and tensors are averaged over it, since the supercell and its k-point often have less symmetry than the defect. Where they split like nuclei by more than that, the group found is too low. A shell is the nuclei of one element that lie about as far from the defect's middle and whose principal values match within about 5% of the largest, by symmetry or by chance. Its values are their mean, and its place, neighbours and axis are those of one of them. Only the defect's own atoms, those with the most spin and the most strongly coupled are given, and none that lies nearly as close to the defect's image in the next cell. The values are for one frozen structure, whose spin can be gathered on fewer atoms than ESR finds. A real centre that hops or tunnels between like distortions shows their average, and one on another of the host's sites may differ.", "approximate_point_group": "C1", "shells": [{"nucleus": "⁷⁵As", "count": 1, "role": "the defect's own and the one with the most spin in HSE06", "place_Å": "0.00 0.00 0.00", "neighbours": "1 N at 1.97 Å and 4 Al at 2.28 to 2.53 Å", "spin_on_each_atom": {"HSE06": 0.512, "DD-PBE0": 0.509, "r²SCAN": 0.482, "PBEsol": 0.44, "PBEsol on the mesh": 0.443}, "spin_in_its_sphere_in_HSE06": {"s": 0.003, "p": 0.307, "d": 0.005}, "isotropic_a_MHz": {"HSE06": -60.7, "DD-PBE0": -76.2, "PBEsol": -29.7, "PBEsol on the mesh": -32.4}, "axial_b_MHz": {"HSE06": 213, "DD-PBE0": 212, "r²SCAN": 204, "PBEsol": 185, "PBEsol on the mesh": 185}, "principal_values_in_HSE06_MHz": [364, -279, -268], "axis_of_b_in_HSE06": "0.61 0.78 -0.09", "quadrupole_coupling_eQVzz/h_MHz": {"HSE06": -374, "DD-PBE0": -373, "r²SCAN": -365, "PBEsol": -343, "PBEsol on the mesh": -343}, "η_in_HSE06": 0.24}, {"nucleus": "¹⁴N", "count": 2, "place_Å": "1.85 2.57 0.40", "from_the_nearest_atom_with_the_most_spin_Å": 3.19, "neighbours": "4 Al at 1.83 to 1.92 Å", "spin_on_each_atom": {"HSE06": 0.079, "DD-PBE0": 0.079, "r²SCAN": 0.083, "PBEsol": 0.082, "PBEsol on the mesh": 0.083}, "spin_in_its_sphere_in_HSE06": {"s": 0.004, "p": 0.056}, "isotropic_a_MHz": {"HSE06": 9.1, "DD-PBE0": 8.99, "r²SCAN": 11.1, "PBEsol": 6.77, "PBEsol on the mesh": 7.24}, "core's_part_of_a_in_HSE06_MHz": -4.11, "axial_b_MHz": {"HSE06": 4.21, "DD-PBE0": 4.21, "r²SCAN": 4.47, "PBEsol": 4.18, "PBEsol on the mesh": 4.21}, "principal_values_in_HSE06_MHz": [17.5, 4.91, 4.88], "axis_of_b_in_HSE06": "0.56 0.82 0.05", "quadrupole_coupling_eQVzz/h_MHz": {"HSE06": 0.35, "DD-PBE0": 0.35, "r²SCAN": 0.37, "PBEsol": 0.35, "PBEsol on the mesh": 0.35}, "η_in_HSE06": 0.55}, {"nucleus": "²⁷Al", "count": 1, "place_Å": "-1.64 0.99 1.25", "from_the_nearest_atom_with_the_most_spin_Å": 2.28, "neighbours": "3 N at 1.83 to 1.87 Å and 1 As at 2.28 Å", "spin_on_each_atom": {"HSE06": 0.002, "DD-PBE0": 0.002, "r²SCAN": 0.001, "PBEsol": 0.004, "PBEsol on the mesh": 0.004}, "spin_in_its_sphere_in_HSE06": {"s": -0.002, "p": -0.003, "d": 0.001}, "isotropic_a_MHz": {"HSE06": -14.3, "DD-PBE0": -14.0, "r²SCAN": -14.1, "PBEsol": -10.6, "PBEsol on the mesh": -10.4}, "axial_b_MHz": {"HSE06": 0.13, "DD-PBE0": 0.14, "r²SCAN": 0.22, "PBEsol": 0.33, "PBEsol on the mesh": 0.25}, "principal_values_in_HSE06_MHz": [-14.5, -14.3, -14.0], "quadrupole_coupling_eQVzz/h_MHz": {"HSE06": 11.9, "DD-PBE0": 11.9, "r²SCAN": 11.0, "PBEsol": 11.0, "PBEsol on the mesh": 10.9}, "η_in_HSE06": 0.21}, {"nucleus": "²⁷Al", "count": 1, "place_Å": "3.43 3.46 1.00", "from_the_nearest_atom_with_the_most_spin_Å": 4.97, "neighbours": "4 N at 1.86 to 1.91 Å", "spin_on_each_atom": {"HSE06": 0.008, "DD-PBE0": 0.008, "r²SCAN": 0.008, "PBEsol": 0.009, "PBEsol on the mesh": 0.009}, "spin_in_its_sphere_in_HSE06": {"s": 0.001, "p": 0.004, "d": 0.002}, "isotropic_a_MHz": {"HSE06": 9.21, "DD-PBE0": 9.49, "r²SCAN": 10.5, "PBEsol": 9.87, "PBEsol on the mesh": 10.9}, "axial_b_MHz": {"HSE06": 2.06, "DD-PBE0": 2.07, "r²SCAN": 2.19, "PBEsol": 2.22, "PBEsol on the mesh": 2.21}, "principal_values_in_HSE06_MHz": [13.3, 7.19, 7.12], "axis_of_b_in_HSE06": "0.84 0.40 0.36", "quadrupole_coupling_eQVzz/h_MHz": {"HSE06": -3.82, "DD-PBE0": -3.82, "r²SCAN": -3.71, "PBEsol": -3.7, "PBEsol on the mesh": -3.72}, "η_in_HSE06": 0.91}, {"nucleus": "²⁷Al", "count": 1, "place_Å": "-2.81 -0.20 -1.38", "from_the_nearest_atom_with_the_most_spin_Å": 3.13, "neighbours": "4 N at 1.87 to 1.97 Å", "spin_on_each_atom": {"HSE06": 0.004, "DD-PBE0": 0.004, "r²SCAN": 0.005, "PBEsol": 0.005, "PBEsol on the mesh": 0.005}, "spin_in_its_sphere_in_HSE06": {"s": 0.001, "p": 0.002}, "isotropic_a_MHz": {"HSE06": 10.1, "DD-PBE0": 10.3, "r²SCAN": 10.7, "PBEsol": 11.1, "PBEsol on the mesh": 10.4}, "axial_b_MHz": {"HSE06": 1.2, "DD-PBE0": 1.21, "r²SCAN": 1.24, "PBEsol": 1.32, "PBEsol on the mesh": 1.24}, "principal_values_in_HSE06_MHz": [12.5, 9.21, 8.65], "axis_of_b_in_HSE06": "0.92 0.38 -0.02", "quadrupole_coupling_eQVzz/h_MHz": {"HSE06": 8.46, "DD-PBE0": 8.46, "r²SCAN": 8.04, "PBEsol": 8.0, "PBEsol on the mesh": 7.92}, "η_in_HSE06": 0.17}, {"nucleus": "²⁷Al", "count": 1, "place_Å": "2.10 0.89 1.09", "from_the_nearest_atom_with_the_most_spin_Å": 2.53, "neighbours": "3 N at 1.83 to 1.84 Å and 1 As at 2.53 Å", "spin_on_each_atom": {"HSE06": 0.068, "DD-PBE0": 0.068, "r²SCAN": 0.063, "PBEsol": 0.062, "PBEsol on the mesh": 0.064}, "spin_in_its_sphere_in_HSE06": {"p": 0.015, "d": 0.01}, "isotropic_a_MHz": {"PBEsol": 6.89, "PBEsol on the mesh": 9.94}, "axial_b_MHz": {"HSE06": 7.71, "DD-PBE0": 7.73, "r²SCAN": 7.24, "PBEsol": 6.81, "PBEsol on the mesh": 7.02}, "principal_values_in_HSE06_MHz": [-12.4, -11.8, 11.0], "axis_of_b_in_HSE06": "0.81 0.48 0.35", "quadrupole_coupling_eQVzz/h_MHz": {"HSE06": 22.8, "DD-PBE0": 22.8, "r²SCAN": 21.4, "PBEsol": 21.2, "PBEsol on the mesh": 21.1}, "η_in_HSE06": 0.14}, {"nucleus": "²⁷Al", "count": 1, "place_Å": "-1.26 -4.69 1.00", "from_the_nearest_atom_with_the_most_spin_Å": 4.96, "neighbours": "4 N at 1.86 to 1.91 Å", "spin_on_each_atom": {"HSE06": 0.007, "DD-PBE0": 0.007, "r²SCAN": 0.008, "PBEsol": 0.008, "PBEsol on the mesh": 0.009}, "spin_in_its_sphere_in_HSE06": {"s": 0.001, "p": 0.004, "d": 0.002}, "isotropic_a_MHz": {"HSE06": 8.27, "DD-PBE0": 8.54, "r²SCAN": 9.68, "PBEsol": 8.86, "PBEsol on the mesh": 11.1}, "axial_b_MHz": {"HSE06": 2.01, "DD-PBE0": 2.02, "r²SCAN": 2.15, "PBEsol": 2.16, "PBEsol on the mesh": 2.18}, "principal_values_in_HSE06_MHz": [12.3, 6.3, 6.23], "axis_of_b_in_HSE06": "-0.10 0.92 -0.38", "quadrupole_coupling_eQVzz/h_MHz": {"HSE06": -4.1, "DD-PBE0": -4.1, "r²SCAN": -3.99, "PBEsol": -4.0, "PBEsol on the mesh": -3.88}, "η_in_HSE06": 0.73}, {"nucleus": "²⁷Al", "count": 1, "place_Å": "0.31 -2.25 1.06", "from_the_nearest_atom_with_the_most_spin_Å": 2.51, "neighbours": "3 N at 1.82 to 1.85 Å and 1 As at 2.51 Å", "spin_on_each_atom": {"HSE06": 0.054, "DD-PBE0": 0.055, "r²SCAN": 0.051, "PBEsol": 0.05, "PBEsol on the mesh": 0.052}, "spin_in_its_sphere_in_HSE06": {"p": 0.012, "d": 0.008}, "isotropic_a_MHz": {"HSE06": -3.5, "DD-PBE0": -3.04, "r²SCAN": 1.06, "PBEsol": 5.26, "PBEsol on the mesh": 5.73}, "axial_b_MHz": {"HSE06": 6.41, "DD-PBE0": 6.43, "r²SCAN": 6.0, "PBEsol": 5.63, "PBEsol on the mesh": 5.85}, "principal_values_in_HSE06_MHz": [-10.1, -9.7, 9.33], "axis_of_b_in_HSE06": "0.02 0.94 -0.35", "quadrupole_coupling_eQVzz/h_MHz": {"HSE06": 21.6, "DD-PBE0": 21.6, "r²SCAN": 20.3, "PBEsol": 20.0, "PBEsol on the mesh": 20.2}, "η_in_HSE06": 0.22}], "agreement_between_methods": {"about": "Each is against HSE06. The overlap is 1 − Σ|s − s′|/Σ(|s| + |s′|) over all atoms, and is 1 where their spins are the same. The counts and the mean are over the shells above that have a principal value of 5 MHz or more in HSE06, and the mean is of the changes' sizes, in the principal value whose axis lies nearest to that of HSE06's largest. DD-PBE0 has nearly HSE06's share of exact exchange in this host, so their agreement is little test.", "DD-PBE0": {"overlap_of_the_atoms'_spins": 1.0, "shells_with_the_same_sign_of_a": "8 of 8", "same_strongest_shell": true, "mean_change_in_the_largest_principal_value_percent": 3}, "r²SCAN": {"overlap_of_the_atoms'_spins": 0.96, "shells_with_the_same_sign_of_a": "6 of 8", "same_strongest_shell": true, "mean_change_in_the_largest_principal_value_percent": 19}, "PBEsol": {"overlap_of_the_atoms'_spins": 0.92, "shells_with_the_same_sign_of_a": "6 of 8", "same_strongest_shell": true, "mean_change_in_the_largest_principal_value_percent": 34}}, "host_crystal": {"space_group": "P6_3mc", "primitive_cell_Å": ["3.1071 0.0000 0.0000", "-1.5536 2.6908 0.0000", "0.0000 0.0000 4.9789"], "supercell_matrix": [[-4, 0, 0], [1, -2, 2], [2, 5, 0]], "nearest_image_Å": 12.4}, "run_times": ["a rough start in PBEsol or PBEsol+U, an HSE06 relaxation, and the couplings in HSE06 and then in the three other methods, and in PBEsol on a mesh, in VASP (160 atoms): 3,557 s on 16 vCPUs (AMD EPYC).", "a rough start in PBEsol or PBEsol+U and an HSE06 relaxation of the other state, in VASP (160 atoms): 1,001 s on 16 vCPUs (AMD EPYC)."]}